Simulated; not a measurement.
{"formula": "ScFeSi2", "space_group": "Pbam", "property": "magnetic ground state among collinear orders", "method": {"name": "r²SCAN", "program": "dft", "known_error": "On metals of V to Ni other than oxides and halides in our tests, it told rightly whether a magnet has a net moment or is an antiferromagnet in 82 of 96, made strong magnets' net moments 14% too large on average, and gave moments to 13 of 22 that have no magnetic order. Its competing phases and elements may have used any of our builds. Put on one zero, their energies agreed within 0.13 meV per atom in nine of ten, but about one magnetic run in fifty ended in another state."}, "notes": ["The moments are spins alone, and a site's is that within a sphere whose radius is about 0.4 of its atom's shortest bond.", "A label such as Fe1 counts that element's sites, in the structure's order.", "A real form can lie above another if it is made at high pressure or temperature. DFT can also misrank two forms, as r²SCAN puts rutile above anatase, and hcp Co above bcc.", "r²SCAN puts the magnetic metals Cr, Fe and Co too low in energy beside many of their compounds, so one that has been made can seem unstable, most of all where that element is among its competing phases.", "Plain r²SCAN's moments in the antiferromagnetic metals that we tested were about right where the measured ones are large, but 1 to 2 μB too high where those are about 2 μB or less. Plain r²SCAN also gives moments, small or large, to many metals that have no magnetic order."], "caution": "Some of these results are doubtful; see the notes after them.", "structure": {"cell": {"a": 8.977, "b": 9.674, "c": 7.85}, "sites": [["Sc", "4g", 0.1681, 0.1787, 0], ["Sc", "8i", 0.1719, 0.4544, 0.2439], ["Fe", "4e", 0, 0, 0.2454], ["Fe", "8i", 0.0832, 0.7503, 0.2504], ["Si", "4g", 0.0392, 0.6229, 0], ["Si", "4g", 0.1257, 0.8949, 0], ["Si", "4h", 0.0395, 0.629, 0.5], ["Si", "4h", 0.1128, 0.9021, 0.5], ["Si", "8i", 0.1642, 0.1814, 0.3506]], "relaxed_in": "r²SCAN", "starting_structure": "a calculated one from the Materials Project"}, "values": {"magnetic_order": "antiferromagnetic", "kind_of_order_is_decided_in_this_method": true, "net_moment_μB_per_formula_unit": 0.0, "site_moments_μB": {"Fe1": [1.88, -1.88], "Fe2": [1.63, -1.63]}, "list_of_orders": [{"order": "the ground state's order (spins opposed in none of the Fe1–Fe2 pairs at 2.51 Å, all of the Fe1–Fe1 pairs at 3.87 Å, all of the Fe2–Fe2 pairs at 3.90 Å and all of the Fe1–Fe2 pairs at 4.46 Å)", "energy_meV_per_magnetic_atom": -11.2}, {"order": "spins opposed in none of the Fe1–Fe2 pairs at 2.51 Å, all of the Fe1–Fe1 pairs at 3.87 Å, none of the Fe2–Fe2 pairs at 3.90 Å and half of the Fe1–Fe2 pairs at 4.46 Å", "energy_meV_per_magnetic_atom": -5.8}, {"order": "spins opposed in none of the Fe1–Fe2 pairs at 2.51 Å, none of the Fe1–Fe1 pairs at 3.87 Å, all of the Fe2–Fe2 pairs at 3.90 Å and all of the Fe1–Fe2 pairs at 4.46 Å", "energy_meV_per_magnetic_atom": -5.5}, {"order": "parallel spins", "energy_meV_per_magnetic_atom": 0}, {"order": "spins opposed in all of the Fe1–Fe2 pairs at 2.51 Å, none of the Fe1–Fe1 pairs at 3.87 Å, all of the Fe2–Fe2 pairs at 3.90 Å and all of the Fe1–Fe2 pairs at 4.46 Å (1.4 μB on Fe)", "energy_meV_per_magnetic_atom": 124}]}, "ground_state": {"method": "r²SCAN", "program": "dft", "energy_above_hull_meV_per_atom": 39}, "notes_on_the_results": {"notes": ["By their coarse meshes of k-points, the list's energies can be several meV off.", "Another structure of this formula, one from the Materials Project in space group Cmce, lies 7 meV per atom below the crystal.", "Spins are parallel out to 2.53 Å, and opposed in all of the Fe1–Fe1 pairs at 3.85 Å and in all of the Fe2–Fe2 pairs at 3.93 Å.", "This is the lowest state found from 67 collinear starts. The list's distances and energies, per Fe, are from rougher runs with fewer k-points, on the structure relaxed from parallel spins. With the two compared states relaxed and with the full k-points, this state lies 15.1 meV per Fe below parallel spins. The list leaves out further states, from −1.9 up."]}}